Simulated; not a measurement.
{"formula": "CaNi5Sb3", "space_group": "Cmcm", "property": "Bader charges", "method": {"name": "r²SCAN, with Bader's analysis of the density", "program": "our DFT code", "known_error": "In our tests on over 100 crystals, our DFT code's and VASP's mean charges of an element differed by 0.01 e in the median, and by about 0.3 e at most, in perchlorates, where our DFT code's match a calculation with all the electrons."}, "notes": ["Sites are numbered by element in the order of the structure's list, and are given only where an element's atoms differ by 0.05 e or more.", "A Bader charge is not an oxidation state: in a salt it's usually smaller, and in an alloy it also counts how the atoms share the space.", "Our own script averages the atoms' charges, and gives any maximum of the density on a bond between two like atoms of a non-metal or metalloid to those atoms.", "Electrons between the atoms, as in an electride, count as an atom's unless the density has a maximum there.", "The values leave out spin–orbit coupling."], "values": {"mean_charges_e": {"Ca": 1.44, "Ni": -0.18, "Sb": -0.18}, "charges_of_unlike_sites_e": {"Ni1": -0.06, "Ni2": -0.23, "Ni3": -0.19, "Sb1": -0.15, "Sb2": -0.2}, "mean_basin_volumes_Å3": {"Ca": 15.0, "Ni": 13.9, "Sb": 23.7}}, "structure": {"cell": {"a": 3.96, "b": 12.837, "c": 12.256}, "sites": [["Ca", "4c", 0, 0.1821, 0.25], ["Ni", "4a", 0, 0, 0], ["Ni", "8f", 0, 0.1854, 0.5675], ["Ni", "8f", 0, 0.455, 0.1425], ["Sb", "4c", 0, 0.8975, 0.25], ["Sb", "8f", 0, 0.3745, 0.5468]], "relaxed_in": "r²SCAN", "starting_structure": "a calculated one from the Alexandria database"}, "ground_state": {"method": "r²SCAN", "program": "our DFT code", "energy_above_hull_meV_per_atom": 29, "magnetic_order": "none"}, "run_times": {"this_property": ["Our DFT code, r²SCAN single point with Bader charges (18 atoms, 324 k-points): 29 s on 16 vCPUs (AMD EPYC)."]}}